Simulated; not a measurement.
{"formula": "La8SiAs5", "space_group": "I-4", "property": "Bader charges", "method": {"name": "r²SCAN+rVV10, with Bader's analysis of the density", "program": "our DFT code", "known_error": "In our tests on over 100 crystals, our DFT code's and VASP's mean charges of an element differed by 0.01 e in the median, and by about 0.3 e at most, in perchlorates, where our DFT code's match a calculation with all the electrons."}, "notes": ["A Bader charge is not an oxidation state: in a salt it's usually smaller, and in an alloy it also counts how the atoms share the space.", "Our own script averages the atoms' charges, and gives any maximum of the density on a bond between two like atoms of a non-metal or metalloid to those atoms.", "Electrons between the atoms, as in an electride, count as an atom's unless the density has a maximum there."], "values": {"mean_charges_e": {"La": 1.35, "Si": -1.9, "As": -1.78}, "mean_basin_volumes_Å3": {"La": 24.2, "Si": 33.0, "As": 32.6}}, "structure": {"cell": {"a": 9.199, "c": 9.203}, "sites": [["La", "8g", 0.0659, 0.3167, 0.9428], ["La", "8g", 0.0681, 0.1818, 0.3058], ["Si", "2a", 0, 0, 0], ["As", "2c", 0, 0.5, 0.25], ["As", "8g", 0.1249, 0.2486, 0.6249]], "relaxed_in": "r²SCAN+rVV10", "starting_structure": "a calculated one from the Alexandria database"}, "ground_state": {"method": "r²SCAN+rVV10", "program": "our DFT code", "energy_above_hull_meV_per_atom": 16, "magnetic_order": "none"}, "run_times": {"this_property": ["Our DFT code, r²SCAN+rVV10 single point with Bader charges (14 atoms, 256 k-points): 29 s on 16 vCPUs (AMD EPYC)."]}}